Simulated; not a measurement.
{"film": "amorphous In–Ga oxide (In:Ga = 1:5)", "defect": "one F in place of an O", "series": "F atoms in place of O in amorphous In–Ga oxide (In:Ga = 1:5), from site to site", "method": "Plane-wave PAW DFT in our DFT code, at the one k-point (¼, ¼, ¼) and at the film's own fixed lattice. r²SCAN found the structures, with the middle of a smooth cutoff at 330 eV in the searches and then at 540 eV. HSE06, DD-PBE0 and HISS are single points at those structures, at 510 eV. DD-PBE0 has 1/ε∞ = 0.298 of exact exchange, by the film's calculated ε∞, and HISS is a double range-separated hybrid. An even number of electrons was relaxed without spin, and then tested for a lower magnetic state in r²SCAN, but not in the hybrids. \"HSE06, relaxed\" is no single point, but has each structure converged again in HSE06. At each charge DFT relaxed starting structures about the site. Where a first round of those gave a form of the wanted sort, with an even number of electrons, a learned potential proposed more. The lowest form of that sort was taken, which needn't be the lowest in the cell. Where hops were searched, it then settled, step by step, into any lower minimum that it reaches with its charge kept, either over less than 0.2 eV or, if that minimum is no hop away, by a way no higher than its lowest hop. The film wasn't annealed about it. At +1 it's the ion F⁻ at the chosen O's site, or within 2.5 Å of it. At −1, r²SCAN searched for a form that traps two further electrons on metals, of which one lies within 4.2 Å of that site or of the ion. Where there is none, or the level (+1/−1) lies over the conduction edge, it's a shallow donor as far as this search shows, and any such trap is at most metastable. Its starts had the ion at or beside its site, so that form and level are for an ion that has had no time to diffuse away. Parting into a neutral vacancy and a distant ion is often lower, and is estimated apart, where both were calculated. That adds the vacancy's formation energy to that of the added ion that is its cell's lowest in r²SCAN, with no interaction or barrier. Charge 0 wasn't searched, since all three traps of one electron that we tested gave it to the band in a larger cell. A formation energy has the Fermi level at the same method's conduction edge, counts F from ½F₂ and O from ½O₂ at rest, and has Kumagai and Oba's correction for a charge's images. A level (q/q′) is the Fermi level at which those charges' lowest forms tie. Unless they say otherwise, levels are counted from the same method's conduction edge in the perfect cell, with its atoms at rest, so a positive one is in the band. The valence edge is that cell's highest filled level, and a level under it means that the holes would rather be in the band. Two charges' forms may lie at different places, and what is calculated from both then includes the energy of that move. The edges are from a 2×2×2 mesh through Γ. Electrons that spread over more than a quarter of the atoms are the band's, and give no value. Atoms' charges and spins, lengths and harmonic wavenumbers are r²SCAN's, the last with all but the defect's own atoms held. A free energy adds the ideal gases, those atoms' modes and an O₂'s spin states, less the chosen O's three modes for each O of the film that those atoms include or replace, and no other change in the film's vibrations or edges. To see whether the glass itself had relaxed, each of r²SCAN's forms was undone and relaxed, which can miss a gain. A form one hop away wasn't, and may include one. It's the end of a hop that was recorded, and others may end lower. In, Ga and Zn count as bonded to O, F or N within 2.65, 2.35 and 2.5 Å, and to Cl within 0.35 more. Two anions are bonded within 2.1 Å, or 2.3 with Cl. A metal's count of O leaves out an added O₂. Its bond to O is broken or made if it passes that length by 0.15 Å on both sides. Coordinates are in Å from the middle of the defect's anions, or from the O that has most of a lone hole, as are a form's distances to the chosen site and to other forms. The film's change leaves out any atom that is added or taken out, with its bonds.", "film's_making": "The film is modelled by 8 cubic, periodic and stoichiometric cells of 180 atoms, with no surface and no hydrogen of their own. A learned potential cooled each from a melt, at 10 K/ps from 1,900 to 700 K, at no pressure. r²SCAN relaxed the cells to zero pressure, though a cube keeps a shear stress of about 1 GPa, and aged them: it put a vacancy (neutral, and +2) or a proton at each O, or a hydride beside each metal atom, relaxed, undid that and relaxed again, and kept any form that was over 0.04 eV lower with no O–O or metal–metal bond. A wider search can still find lower ones. A sputtered or ALD film isn't made so, and its structure may differ.", "known_errors": "At 30 sites of ten such defects in three compositions, r²SCAN's search was repeated with up to twice the starts and other random shakes. Of their 55 forms, 51 kept their energy within 0.05 eV. The other four differed by 0.3 to 0.5 eV (20 to 35% of r²SCAN's mean gap), two each way, so a search can miss a lower form. The two that fell were among the five traps beside F or Cl, so the level (+1/−1) may well be too high, there by 0.15 eV. In cells four times as large, relaxed again in r²SCAN at the lower cutoff and with no new search, 55 formation energies moved by 0.13 eV, and 39 levels by 0.12 (root mean squares; both about 9% of that gap). Those of charged added O, of two holes and of two trapped electrons moved by up to 0.5. At the same structures, 16 r²SCAN levels differed in VASP by 0.04 eV, and 47 formation energies by 0.08 (root mean squares; 3 and 6% of that gap). From each method's conduction edge, 27 two-electron levels of added O, and of N, F or Cl in an O's place, lay on average 0.60 eV higher in r²SCAN than in the RPA with G₀W₀'s edge, and 0.42 higher in HSE06 (20 and 14% of G₀W₀'s gap). DD-PBE0's and HISS's differed from the RPA's by 2 and 4% of it (root mean squares).", "lab_check": "No energy or level of this defect in an amorphous film was compared with a measurement, so those and their trends with composition are unchecked. In crystals, the enthalpies of making ZnF₂ and GaF₃ from their metals' oxides and F₂, with O₂ given off, were compared with measured ones, at 298 K and with r²SCAN's harmonic modes. HSE06's were 2.5% off (0.05 eV for each F; a root mean square), within our bar of 0.2 eV, r²SCAN's and DD-PBE0's 3%, and HISS's 6%. In crystalline In₂O₃ and ZnO, r²SCAN's search found no form that traps further electrons. That agrees with measured films of In₂O₃ and (Mg,Zn)O, in which F is a shallow donor, though most of their F gives no carrier. HSE06's gap of amorphous InGaZnO₄ is 21% under measured ones, and DD-PBE0's and HISS's are 8 to 9% over.", "cell": {"atoms": "In12 Ga60 O108", "side_Å": 12.94, "film's_density_g/cm³": 5.5}, "site": "cell 7, site 94 (Ga3), an O that was chosen at random, apart from its cell's others", "that_O_in_the_perfect_film": {"its_metals_(and_how_many_O_each_has)": "Ga at 1.83 Å (5 O), Ga at 1.95 Å (6 O), Ga at 1.95 Å (5 O)", "Bader_charge_e": -1.33, "electron's_potential_energy_over_the_mean_at_O_eV": 0.34, "atoms_within_3.5_Å_of_it_xyz": "O 0.00 0.00 0.00; Ga -1.00 -1.25 -0.90; Ga -0.69 1.71 0.65; Ga 1.80 0.36 0.67; O 0.95 1.68 1.73; O 0.21 2.72 -0.74; O 2.54 0.62 -1.09; O 0.08 -2.72 -0.84; O -1.87 0.76 2.01; O -2.35 1.59 -0.41; O -0.23 -0.92 -2.87; O 2.27 -1.00 1.91; O -2.04 -2.27 0.83; O -2.84 -1.21 -1.37"}, "cell's_gap_eV": {"r²SCAN": 2.04, "HSE06": 3.14, "DD-PBE0": 4.32, "HISS": 4.13, "HSE06, relaxed": 3.17}, "calculated_static_permittivity_in_the_correction": 11.8, "charges": [{"charge": "+1", "starting_structures": "26", "it_is": "a fluoride ion", "its_anions": [{"atom": "F", "its_metals_(and_how_many_O_each_has)": "Ga at 1.97 Å (5 O), Ga at 2.08 Å (5 O)", "Bader_charge_e": -0.8}], "from_the_chosen_site_Å": 0.34, "film's_change": {"furthest_move": "Ga by 0.43 Å", "bonds_broken": "1 Ga–O", "bonds_made": "1 Ga–O"}, "atoms_within_3.5_Å_xyz": "F 0.00 0.00 0.00; Ga -0.92 -1.43 -0.99; Ga -0.47 1.84 0.85; Ga 2.28 0.55 0.91; O 0.48 -2.57 -0.74; O -2.09 1.74 -0.23; O -1.45 0.83 2.20; O 1.21 1.72 1.86; O 0.46 2.75 -0.55; O -0.06 -0.86 -2.74; O 2.67 0.67 -0.90; O -1.76 -2.19 0.92; O -2.76 -1.04 -1.15; O 2.60 -0.90 2.04", "its_own_atoms'_wavenumbers_cm⁻¹": [371, 243, 197], "formation_energy_eV": {"r²SCAN": -0.76, "HSE06": -0.53, "DD-PBE0": -0.07, "HISS": -0.23, "HSE06, relaxed": -0.49}, "of_which_the_images'_correction_in_r²SCAN_eV": 0.11, "to_add_for_a_free_energy_eV": {"against": "1 bar of F₂ and 0.2 bar of O₂", "100 °C": -0.07, "250 °C": -0.1, "400 °C": -0.13}}, {"charge": "−1", "starting_structures": "43, of which 14 shared their charge with a band, or had no bond to hold it", "it_is": "a fluoride ion, with two electrons trapped near it", "its_anions": [{"atom": "F", "its_metals_(and_how_many_O_each_has)": "Ga at 2.04 Å (5 O), Ga at 2.23 Å (5 O), Ga at 2.35 Å (4 O)", "Bader_charge_e": -0.81}], "trapped_electrons": {"of_the_highest_filled_level": "Ga with 3 O has 35% (and gains 0.96 e)"}, "from_the_chosen_site_Å": 0.3, "film's_change": {"furthest_move": "O by 1.32 Å", "move_over_0.5_Å": "3 O and 3 Ga", "bonds_broken": "5 Ga–O", "bonds_made": "2 In–O and 5 Ga–O"}, "atoms_within_3.5_Å_xyz": "F 0.00 0.00 0.00; Ga -1.05 -1.43 -1.00; Ga -0.61 1.99 0.80; Ga 2.11 0.61 0.83; O -1.32 0.92 2.24; O -0.01 -0.93 -2.63; O 0.13 -2.78 -0.26; O 1.18 1.98 1.61; O 2.63 0.77 -0.95; O -2.23 1.86 -0.28; O -1.99 -1.97 0.83; O 0.19 2.86 -0.71; Ga -0.54 1.00 -3.04; O 2.42 -0.68 2.14; O -2.91 -0.94 -1.29; In 2.28 -0.63 -2.58", "its_own_atoms'_wavenumbers_cm⁻¹": [279, 230, 186], "trapped_electrons'_Kohn–Sham_level_from_the_conduction_edge_eV": {"r²SCAN": -0.34, "HSE06": -0.88, "DD-PBE0": -1.86, "HISS": -1.33, "HSE06, relaxed": -0.96}, "formation_energy_eV": {"r²SCAN": 0.68, "HSE06": 0.68, "DD-PBE0": 0.3, "HISS": 0.75, "HSE06, relaxed": 0.64}, "of_which_the_images'_correction_in_r²SCAN_eV": 0.13, "to_add_for_a_free_energy_eV": {"against": "1 bar of F₂ and 0.2 bar of O₂"}}], "between_the_charges'_forms_in_r²SCAN_Å": {"+1 and −1": 0.2}, "levels_from_the_conduction_edge_eV": {"(+1/−1)": {"r²SCAN": 0.72, "HSE06": 0.6, "DD-PBE0": 0.19, "HISS": 0.49, "HSE06, relaxed": 0.57}}, "stablest_of_these_charges_at_the_conduction_edge,_before_any_hop": {"r²SCAN": "+1", "HSE06": "+1", "DD-PBE0": "+1", "HISS": "+1", "HSE06, relaxed": "+1"}, "those_methods_agree_on_it": true, "formation_energy_of_this_site's_bare_vacancy,_before_any_settling_elsewhere,_by_charge_eV": {"+2": {"r²SCAN": 4.06, "HSE06": 4.29, "DD-PBE0": 5.29, "HISS": 5.17, "HSE06, relaxed": 4.35}, "0": {"r²SCAN": 4.5, "HSE06": 4.29, "DD-PBE0": 4.37, "HISS": 4.67, "HSE06, relaxed": 4.29}}, "energy_of_filling_it_from_½F₂,_with_electrons_at_the_conduction_edge_eV": {"from charge 0 to +1": {"r²SCAN": -5.26, "HSE06": -4.82, "DD-PBE0": -4.44, "HISS": -4.89, "HSE06, relaxed": -4.78}, "from charge +2 to +1": {"r²SCAN": -4.82, "HSE06": -4.82, "DD-PBE0": -5.36, "HISS": -5.4, "HSE06, relaxed": -4.84}}, "if_it_parts_into_that_vacancy_and_a_distant_ion": {"added_ions_compared_in_this_cell": 2, "formation_energy_of_the_lowest_at_−1_eV": {"r²SCAN": -3.29, "HSE06": -3.27, "DD-PBE0": -3.82, "HISS": -3.85, "HSE06, relaxed": -3.3}, "its_sum_with_the_neutral_vacancy's_eV": {"r²SCAN": 1.21, "HSE06": 1.02, "DD-PBE0": 0.56, "HISS": 0.81, "HSE06, relaxed": 0.99}, "that_sum_over_the_searched_form_at_−1_eV": {"r²SCAN": 0.53, "HSE06": 0.34, "DD-PBE0": 0.25, "HISS": 0.07, "HSE06, relaxed": 0.35}, "level_(+1/−1)_with_that_sum,_from_the_conduction_edge_eV": {"r²SCAN": 0.99, "HSE06": 0.78, "DD-PBE0": 0.31, "HISS": 0.52, "HSE06, relaxed": 0.74}}, "repeats": [{"method": "r²SCAN in VASP 6.6.1, with its usual PAW potentials (In_d, Ga_d, Zn, O and F), at 600 eV and at the same k-point and structures. Where a filled level lies within 0.5 eV of the conduction edge, the lower of a singlet and a triplet is taken. A charged cell's PBEsol start warns of BRMIX, as it begins from neutral atoms. The gases, the alignment, the gap and the edge are VASP's own, the last two from a run at Γ alone.", "cell's_gap_eV": 2.01, "formation_energy_by_charge_eV": {"+1": -0.66, "−1": 0.57}, "level_(+1/−1)_from_the_conduction_edge_eV": 0.62}], "notes": ["At charge −1, in r²SCAN, the highest filled level lies within 0.55 eV of the conduction edge, so in a larger cell the band may take its electrons.", "In r²SCAN, HSE06, DD-PBE0, HISS and relaxed HSE06 it's a shallow donor here, unless the ion can leave its site behind, and this form at −1 is at most metastable."], "note_on_the_runs": "A run of rough relaxations has up to four, with the time of all and the steps of the longest.", "run_times": ["rough r²SCAN relaxations of a search, in our DFT code, 29 runs (180 atoms): 136 to 2,985 s each on 4 vCPUs (AMD EPYC, Intel Xeon).", "relaxations with a learned potential, and not DFT (180 atoms): 7 s on one shared H100.", "r²SCAN relaxation and single point, in our DFT code, 2 runs (180 atoms): 272 to 564 s each on 8 vCPUs (AMD EPYC, Intel Xeon).", "single points in HSE06, DD-PBE0, HISS, with the search for lower states, in our DFT code, 2 runs (180 atoms): 42 to 61 s each on one H100.", "HSE06 relaxation and single point, in our DFT code, 2 runs (180 atoms): 25 s each on one H100.", "r²SCAN force constants by finite differences, in our DFT code, 3 runs (180 atoms): 221 to 280 s each on 8 vCPUs (AMD EPYC, Intel Xeon).", "the molecule F₂ in each method, with its modes, in our DFT code (2 atoms): 280 s on 8 vCPUs (Intel Xeon).", "the molecule O₂ in each method, in our DFT code (2 atoms): 52 s on one H200.", "rough r²SCAN relaxations of a search, in our DFT code (180 atoms): 9 s on one H200.", "r²SCAN relaxation and single point, in our DFT code (180 atoms): 15 s on one H200.", "single points in HSE06, DD-PBE0, HISS, with the search for lower states, in our DFT code (180 atoms): 36 s on one H200.", "HSE06 relaxation and single point, in our DFT code (180 atoms): 20 s on one H200.", "single points in r²SCAN, HSE06, DD-PBE0, HISS, with the search for lower states, in our DFT code (180 atoms): 120 s on one H200.", "single points in HSE06, with the search for lower states, in our DFT code (180 atoms): 35 s on one H200."]}